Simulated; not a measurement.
{"material": "amorphous SiO₂/largely crystalline HfO₂ with an oxide layer of 50% Ba and 50% P", "family": "dipole layers between amorphous silica and largely crystalline hafnia", "design": {"dopant": "P", "codopant": "Ba", "share": 50}, "added_cations_1e14_per_cm2": {"Ba": 3.63, "P": 3.63}, "method": "Learned potentials made this structure. NEP89 quenched the two films, and PET-MAD relaxed them, and then, with every mass set to 25 u, melted the middle of the stack at 5000 K, held it at 3200 K for 4.5 ps, cooled it to 1400 K in 9 ps and then to 100 K, and relaxed it. r²SCAN at 500 eV (PAW, Γ point, dipole correction) then relaxed it for up to 12 steps, towards 0.12 eV/Å. Atoms tagged 0 stayed where the potentials put them, and those tagged 2 moved as one body. The undoped stacks' and crystalline oxides' values were calculated beforehand in the DFT code, with the same PAW files. A threshold shift is the vacuum step of a blank, which is the same stack with a layer of HfO₂, less this stack's. In trials with P alone, no chain of bonds joined the silica to the hafnia in 3 of 16 cells. The shift of such a cell is that of two separate faces with the oxide between them, and not of a bonded gate stack.", "check_against_measurements": "This method missed its check: for six elements, differences between mean shifts were 0.32 V off, where 0.25 was allowed and predicting no change gives 0.44. That supports a large change's direction, and not its size. The other quantities are unchecked. No measured shift was compared for Ba. No measured shift was compared for P.", "limits": "There is no silicon channel, gate metal or fixed charge, and the layer was put at the interface by hand. The potentials have no explicit long-range electrostatics. PET-MAD's energies favour large dipoles more than r²SCAN's do, so it probably exaggerates differences between layers. The slab's free faces can set its gap. The melt's height is fixed by an assumed volume for each oxide, which the added thickness mostly repeats.", "note": "This is one small glass. Its step scatters from glass to glass by 0.6 to 1.2 V, depending on the layer, so only the mean of many is a prediction. A state's shares are as the DFT code divides it among the atoms, and another division would give other shares.", "zero_of_the_shifts": "The blank only adds HfO₂ to HfO₂, which should shift nothing, yet its vacuum step lies 0.26 ± 0.05 V from that of the stack with no layer, for an unknown cause. So the zero of these shifts is unsure by about that much, and those from the blank were mostly more negative than the measured ones.", "threshold_shift_of_all_cells_V": {"mean": -0.84, "standard_error": 0.082, "cells": 128, "mean_from_the_stack_with_no_layer": -0.575}, "r2SCAN": {"vacuum_step_hafnia_less_silica_eV": -0.189, "slab_gap_eV": 4.075, "highest_filled_state_shares": {"O": 0.95, "Si": 0.0, "Hf": 0.05, "P": 0.0, "Ba": 0.0}, "lowest_empty_state_shares": {"O": 0.67, "Si": 0.14, "Hf": 0.08, "P": 0.01, "Ba": 0.1}, "threshold_shift_V": -1.106, "largest_force_left_eV_per_angstrom": 0.097, "dopants": {"Ba": {"effective_coordination_number": 4.86, "oxygen_bond_angstrom": 2.693, "share_of_its_oxygens_on_Si": 0.24, "share_of_its_oxygens_on_Hf": 0.53}, "P": {"effective_coordination_number": 3.91, "oxygen_bond_angstrom": 1.539, "share_of_its_oxygens_on_Si": 0.12, "share_of_its_oxygens_on_Hf": 0.5}}, "Si_O_Si_bridges": 45, "oxygens_on_one_Si": 6, "O_O_bonds": 0}, "structure_from_the_learned_potentials": {"cell_angstrom": [10.5, 10.5, 30.0], "elements": "O O Si O O O O Si O O O Si O O O Si O Si Si O O O O O O O Si O Si Si O O O Si O O Si O Si O Si O O O O Si O O Si O Si O O O O Si O O Si O O Si Si O O Si Si O Si Si O O O O Hf O O O O O O O O O Hf Hf O Hf Hf O O Hf O Hf O O O Hf O Hf Hf O O O O O O Hf Hf O O O Hf Hf O O Hf O Hf O O Hf O O O Hf O O O O Hf Hf O Hf O O O Hf O O O O Hf Hf O P Ba O O P P O O O O O Ba O P O Ba Ba O O O O", "tags": "1000100110000110010010110010011010101111100110011111001110000100111100112212111222122212111221121121212122212211121212112222122111122211211121211111111111111111111111", "positions_angstrom": [[6.585, 9.012, 9.83], [10.329, 9.98, 5.406], [3.38, 1.358, 6.109], [6.757, 5.049, 8.303], [0.65, 9.641, 9.988], [6.169, 8.656, 5.606], [4.841, 9.188, 7.788], [3.676, 0.408, 11.324], [2.971, 3.956, 16.405], [3.032, 5.545, 5.181], [8.821, 7.913, 5.482], [7.364, 7.682, 6.149], [7.902, 3.769, 6.334], [9.075, 7.651, 9.842], [3.595, 1.732, 10.376], [0.332, 0.782, 6.224], [10.494, 8.426, 7.514], [4.427, 1.99, 8.981], [10.331, 9.633, 8.603], [9.469, 2.91, 8.33], [9.128, 4.898, 10.209], [4.723, 3.605, 8.93], [7.117, 6.423, 10.674], [5.672, 0.926, 9.013], [10.488, 4.592, 6.626], [1.016, 7.548, 5.215], [10.077, 3.727, 9.574], [3.54, 8.05, 5.843], [9.413, 3.357, 6.769], [3.509, 3.784, 14.882], [0.27, 7.13, 14.388], [0.295, 0.471, 7.828], [10.352, 2.542, 10.572], [10.304, 8.426, 5.884], [4.617, 0.792, 12.607], [1.853, 0.997, 5.789], [0.794, 9.941, 11.574], [3.81, 10.331, 14.817], [4.276, 4.476, 10.28], [7.328, 7.35, 19.803], [1.944, 4.502, 12.44], [9.912, 2.078, 5.902], [6.963, 6.157, 5.846], [5.797, 4.324, 10.955], [0.893, 4.579, 9.106], [3.625, 4.202, 5.947], [1.872, 6.428, 7.346], [2.319, 10.351, 11.933], [7.934, 8.568, 9.086], [4.241, 9.724, 10.381], [6.207, 5.476, 9.759], [10.447, 0.636, 12.239], [3.558, 1.579, 7.716], [3.666, 2.724, 5.257], [4.633, 5.976, 9.673], [5.339, 9.821, 9.194], [5.872, 1.385, 14.666], [4.324, 0.111, 5.642], [2.386, 6.914, 5.863], [5.187, 4.408, 6.314], [7.48, 7.823, 7.749], [10.256, 2.277, 12.179], [4.714, 9.126, 6.187], [2.556, 3.998, 7.17], [0.521, 8.512, 12.263], [0.178, 7.044, 12.809], [8.732, 6.36, 10.743], [3.006, 4.356, 11.202], [6.7, 4.818, 6.692], [1.29, 4.928, 7.582], [1.17, 5.908, 12.187], [8.753, 9.915, 8.838], [6.454, 5.698, 24.755], [1.204, 8.452, 22.994], [10.268, 7.976, 16.113], [1.196, 5.724, 22.803], [0.498, 2.978, 15.221], [6.406, 3.18, 17.505], [2.408, 6.576, 19.402], [4.708, 8.454, 22.983], [4.706, 0.479, 22.798], [6.454, 0.448, 24.75], [2.603, 9.209, 21.103], [2.952, 5.7, 24.749], [9.957, 9.572, 23.292], [8.202, 1.735, 24.387], [4.709, 7.648, 19.95], [8.203, 6.984, 24.385], [1.991, 5.603, 17.524], [9.984, 4.376, 21.165], [10.258, 9.835, 15.922], [4.704, 1.737, 24.381], [4.703, 3.203, 22.992], [6.303, 8.93, 19.326], [2.967, 4.754, 21.216], [9.954, 8.137, 24.819], [1.547, 9.88, 18.8], [8.362, 0.374, 20.6], [6.452, 8.139, 24.806], [4.587, 5.777, 20.653], [4.704, 6.989, 24.376], [7.765, 10.26, 18.788], [6.452, 2.889, 24.816], [8.034, 2.316, 20.168], [1.2, 3.2, 22.991], [9.951, 5.695, 24.755], [8.21, 8.449, 22.994], [1.219, 0.244, 20.593], [9.949, 4.319, 23.285], [9.95, 2.887, 24.812], [6.385, 4.789, 21.097], [8.245, 4.673, 19.17], [8.393, 6.024, 20.666], [2.95, 4.32, 23.285], [9.962, 9.785, 21.173], [2.957, 8.139, 24.806], [2.918, 8.555, 19.323], [9.957, 0.446, 24.764], [9.788, 3.319, 19.362], [10.143, 6.898, 20.451], [2.951, 2.888, 24.812], [2.957, 9.571, 23.281], [8.209, 0.473, 22.807], [4.705, 5.724, 22.799], [8.325, 7.688, 16.44], [1.202, 1.735, 24.384], [2.958, 0.447, 24.748], [2.924, 1.359, 20.237], [5.039, 4.301, 14.963], [6.701, 9.784, 21.118], [6.512, 3.412, 19.456], [6.454, 4.32, 23.286], [8.2, 3.196, 22.992], [1.201, 6.986, 24.383], [10.358, 1.492, 19.855], [1.017, 4.433, 19.017], [8.201, 5.723, 22.803], [1.12, 5.618, 20.699], [1.44, 7.499, 17.082], [4.806, 4.644, 19.024], [1.199, 0.477, 22.803], [0.24, 5.143, 16.506], [6.46, 9.572, 23.281], [5.142, 4.689, 16.99], [3.744, 1.684, 17.875], [4.08, 1.172, 19.24], [3.722, 7.746, 14.888], [6.279, 7.465, 14.927], [2.782, 4.769, 13.81], [6.809, 7.425, 16.35], [10.056, 3.805, 16.055], [8.922, 2.738, 12.839], [9.194, 6.571, 12.276], [9.812, 2.894, 17.364], [3.812, 6.286, 16.946], [3.473, 2.223, 14.349], [7.84, 1.05, 16.405], [6.612, 6.008, 16.931], [4.514, 1.007, 14.182], [5.343, 1.794, 19.851], [7.265, 4.388, 13.456], [1.639, 1.044, 16.488], [6.091, 8.478, 17.226], [4.415, 10.098, 19.082], [8.689, 4.079, 15.49], [1.107, 3.16, 12.597]]}, "structure_after_r2SCAN": {"cell_angstrom": [10.5, 10.5, 30.0], "elements": "O O Si O O O O Si O O O Si O O O Si O Si Si O O O O O O O Si O Si Si O O O Si O O Si O Si O Si O O O O Si O O Si O Si O O O O Si O O Si O O Si Si O O Si Si O Si Si O O O O Hf O O O O O O O O O Hf Hf O Hf Hf O O Hf O Hf O O O Hf O Hf Hf O O O O O O Hf Hf O O O Hf Hf O O Hf O Hf O O Hf O O O Hf O O O O Hf Hf O Hf O O O Hf O O O O Hf Hf O P Ba O O P P O O O O O Ba O P O Ba Ba O O O O", "tags": "1000100110000110010010110010011010101111100110011111001110000100111100112212111222122212111221121121212122212211121212112222122111122211211121211111111111111111111111", "positions_angstrom": [[6.592, 8.98, 9.832], [10.329, 9.98, 5.406], [3.38, 1.358, 6.109], [6.757, 5.049, 8.303], [0.676, 9.554, 9.962], [6.169, 8.656, 5.606], [4.841, 9.188, 7.788], [3.724, 0.35, 11.339], [3.17, 3.476, 16.588], [3.032, 5.545, 5.181], [8.821, 7.913, 5.482], [7.364, 7.682, 6.149], [7.902, 3.769, 6.334], [9.081, 7.599, 9.842], [3.688, 1.699, 10.411], [0.332, 0.782, 6.224], [10.494, 8.426, 7.514], [4.451, 1.975, 8.982], [10.331, 9.633, 8.603], [9.469, 2.91, 8.33], [9.154, 4.841, 10.201], [4.723, 3.605, 8.93], [7.169, 6.378, 10.725], [5.695, 0.906, 8.98], [10.488, 4.592, 6.626], [1.016, 7.548, 5.215], [10.121, 3.682, 9.582], [3.54, 8.05, 5.843], [9.413, 3.357, 6.769], [3.651, 3.341, 15.038], [0.332, 7.029, 14.405], [0.295, 0.471, 7.828], [10.486, 2.492, 10.542], [10.304, 8.426, 5.884], [4.684, 0.59, 12.636], [1.853, 0.997, 5.789], [0.839, 9.828, 11.553], [3.833, 9.848, 14.71], [4.367, 4.391, 10.365], [7.613, 6.692, 20.114], [2.074, 4.266, 12.594], [9.912, 2.078, 5.902], [6.963, 6.157, 5.846], [5.919, 4.208, 10.948], [0.915, 4.567, 9.102], [3.625, 4.202, 5.947], [1.872, 6.428, 7.346], [2.318, 10.37, 11.889], [7.946, 8.534, 9.104], [4.242, 9.683, 10.35], [6.27, 5.421, 9.808], [10.399, 0.487, 12.169], [3.558, 1.579, 7.716], [3.666, 2.724, 5.257], [4.688, 5.915, 9.804], [5.358, 9.804, 9.193], [5.95, 0.809, 14.786], [4.324, 0.111, 5.642], [2.386, 6.914, 5.863], [5.187, 4.408, 6.314], [7.48, 7.823, 7.749], [10.326, 2.148, 12.138], [4.714, 9.126, 6.187], [2.556, 3.998, 7.17], [0.704, 8.353, 12.214], [0.322, 6.914, 12.828], [8.783, 6.301, 10.756], [3.148, 4.226, 11.351], [6.7, 4.818, 6.692], [1.29, 4.928, 7.582], [1.326, 5.702, 12.389], [8.759, 9.888, 8.859], [6.928, 5.14, 24.976], [1.678, 7.894, 23.215], [10.42, 7.63, 16.233], [1.669, 5.166, 23.024], [0.797, 2.423, 15.338], [6.729, 2.694, 17.633], [2.535, 6.199, 19.475], [5.182, 7.895, 23.204], [5.18, -0.08, 23.018], [6.928, -0.111, 24.971], [3.064, 8.715, 21.342], [3.425, 5.141, 24.97], [10.43, 9.013, 23.513], [8.676, 1.176, 24.608], [5.066, 7.073, 20.185], [8.677, 6.425, 24.606], [2.188, 5.179, 17.652], [10.441, 3.793, 21.359], [10.392, 9.491, 16.212], [5.178, 1.178, 24.602], [5.176, 2.644, 23.213], [6.721, 8.348, 19.58], [3.437, 4.33, 21.386], [10.428, 7.578, 25.04], [1.976, 9.351, 19.026], [8.806, -0.193, 20.796], [6.926, 7.581, 25.027], [5.138, 5.231, 20.91], [5.177, 6.43, 24.597], [8.222, 9.591, 19.01], [6.925, 2.33, 25.037], [8.455, 1.72, 20.23], [1.674, 2.641, 23.212], [10.425, 5.136, 24.976], [8.684, 7.89, 23.215], [1.666, -0.271, 20.824], [10.423, 3.76, 23.506], [10.424, 2.328, 25.033], [6.869, 4.149, 21.329], [8.675, 4.13, 19.345], [8.815, 5.419, 20.912], [3.424, 3.762, 23.506], [10.426, 9.257, 21.384], [3.431, 7.58, 25.027], [3.352, 8.046, 19.578], [10.431, -0.112, 24.984], [10.209, 2.771, 19.538], [10.519, 6.338, 20.752], [3.425, 2.33, 25.032], [3.431, 9.013, 23.502], [8.683, -0.086, 23.028], [5.179, 5.165, 23.02], [8.498, 7.152, 16.402], [1.676, 1.177, 24.604], [3.432, -0.111, 24.969], [3.369, 0.846, 20.387], [5.196, 3.816, 15.11], [7.149, 9.227, 21.338], [6.946, 2.89, 19.582], [6.928, 3.762, 23.507], [8.674, 2.637, 23.213], [1.674, 6.427, 24.604], [10.827, 0.973, 20.063], [1.386, 3.937, 19.167], [8.675, 5.165, 23.024], [1.546, 5.09, 20.887], [1.661, 7.002, 16.957], [5.262, 4.156, 19.232], [1.673, -0.082, 23.024], [0.455, 4.58, 16.614], [6.934, 9.013, 23.502], [5.35, 4.131, 17.18], [4.194, 1.109, 18.01], [4.523, 0.629, 19.395], [3.78, 7.269, 15.094], [6.341, 7.044, 15.092], [2.914, 4.373, 13.992], [6.974, 6.905, 16.467], [10.34, 3.205, 16.2], [9.007, 2.712, 12.745], [9.341, 6.479, 12.258], [10.182, 2.31, 17.532], [4.059, 5.773, 17.173], [3.582, 1.787, 14.52], [8.026, 0.582, 16.56], [6.833, 5.436, 16.928], [4.589, 0.569, 14.235], [5.79, 1.264, 19.982], [7.489, 4.264, 13.802], [1.913, 0.586, 16.81], [6.373, 7.881, 17.489], [4.866, 9.558, 19.281], [8.94, 3.354, 15.658], [1.212, 2.931, 12.634]]}, "run_times": ["melt and quench of 2 cells with the learned potential PET-MAD, 64 runs (166 atoms): 2,567 to 7,205 s each on 4 vCPUs (AMD EPYC, Intel Xeon).", "r²SCAN relaxation, 128 runs (166 atoms): 124 to 1,775 s each on 16 vCPUs (AMD EPYC, Intel Xeon).", "HSE06 single point, 4 runs (166 atoms): 391 to 830 s each on 16 vCPUs (AMD EPYC)."]}